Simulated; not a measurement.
{"subject": "Segregation of Cl in place of Al to the coincidence interface of Al3Sc(111) with N-terminated TiN(111)", "series": ["Guests in place of Al at the coincidence interface of Al3Sc(111) with N-terminated TiN(111), in which the guest changes", "Cl in place of Al at the interfaces of Al3Sc (L12), in which the other material or the faces that meet changes"], "method": "Plane-wave PAW r²SCAN, at a cutoff of 510 eV, with no spin–orbit coupling, zero-point energy or entropy. The periodic cell has 156 sites and one guest for every 0.87 nm² of the interface, 10.0 Å from its images. Its size is fixed, and its second interface, whose atoms are held, is 13.0 Å away across the Al3Sc. The learned potential PET-MAD proposed forms at the interface from 20 starts. r²SCAN relaxed 2 of those forms, mostly the likeliest to be lowest. The perfect crystal, in a cell of 108 sites, was searched likewise. Throughout, the perfect crystal included, the guest replaces one Al atom. It may prefer another sort of site, which isn't compared here. A guest beside a vacancy wasn't tried, and a large one may lie lower there. Nor was it tried on the sites of the TiN or inside that, where it may lie lower. Relaxations ran to 0.015 eV/Å, looser than the program's default, on 4 k-points with a Gaussian smearing of 0.25 eV. Each energy is a single point on 27 k-points, at a smearing of 0.15 eV, with a search for lower electronic states, extrapolated to no smearing. In those the program solves a few k-points and interpolates to the rest, which isn't its default, and the search's trials take a coarser mesh. The other cells' meshes are about as dense. The other methods are such single points on r²SCAN's lowest structures, scaled to their own volume of Al3Sc: PBEsol (480 eV, lengths × 0.9961) and RPBE (480 eV, lengths × 1.0128). Neighbours are an element's atoms up to 1.25 times as far as its nearest. A Bader charge is left out where the program warned that the basins are ill-defined. A segregation energy is a form's energy less that of the guest's lowest form in the perfect crystal, so a negative one means that the interface binds it. Whether the guest would dissolve or precipitate isn't tested.", "known_errors": "In our tests on 6 cases at interfaces, twice the area moved the lowest segregation energy by 0.04 eV on average (8% of the mean size, and at most 0.11 eV), and the change in the work of separation by 0.07 eV on average (8% of the mean size, and at most 0.18 eV). Harder searches on other potentials found a form over 0.05 eV lower, in the bulk or at the interface, in none of 20 random cases, and on the faces in 4 of 20. None of those tests had a compound wire or SiO2. ", "lab_check": "Too few measurements could be compared to pass or fail our segregation energies at interfaces. Against the only one, a loosely measured enthalpy at Al's interface with Al₂O₃, r²SCAN bound the guest too weakly, by 57% of the measured size.", "clean_interface": {"method": "r²SCAN", "surface_cells_of_wire_and_partner": [1, 4], "angle_between_their_shortest_lattice_vectors_deg": 0.0, "wire_strain_percent": 0, "partner_principal_strains_percent": [-3.4, -3.4], "wire_thickness_A": 13.0, "partner_thickness_A": 8.8, "wire_atoms_in_a_full_layer": 12, "wire_atoms_added_at_the_interface": 0, "wires_outer_layers": [{"atoms": 12, "spacing_from_the_partners_first_layer_A": 1.15}], "pairs_across_the_interface": {"Al-N": {"shortest_A": 1.98, "within_2.3_A": {"pairs_per_nm2": 31.1, "mean_A": 1.98}}, "Al-Ti": {"shortest_A": 2.95, "within_3.37_A": {"pairs_per_nm2": 31.1, "mean_A": 2.96}}, "Sc-N": {"shortest_A": 2.16, "within_2.89_A": {"pairs_per_nm2": 10.4, "mean_A": 2.16}}, "Sc-Ti": {"shortest_A": 3.1, "within_3.96_A": {"pairs_per_nm2": 10.4, "mean_A": 3.1}}}, "work_of_separation_J_m2": 4.72, "work_of_parting_one_layer_within_the_wire_J_m2": 2.67, "found_by": "learned potentials' searches over translations and the number of the wire's formula units, with the lowest forms relaxed in r²SCAN. The orientation and termination were chosen, and the interface was kept sharp."}, "in_the_perfect_crystal": [{"form": "in place of Al", "r²SCAN": {"site_without_the_guest": {"neighbours": "4 Sc at a mean 2.89 Å and 8 Al at a mean 2.89 Å", "Voronoi_volume_A3": 17.1}, "guest_off_that_site_A": 0.39, "guest_to_neighbours_A": {"Al": [2.73, 2.76, 2.87, 2.89, 3.19, 3.21, 3.28, 3.3], "Sc": [2.74, 2.84, 2.89, 3.0]}, "guest_Voronoi_volume_A3": 18.1, "largest_move_of_the_host_A": 0.17, "guest_Bader_charge_e": -1.0}}], "at_the_interface": [{"form": "in place of Al, 1.5 Å from the plane (the tightest site)", "such_places_per_nm2": 10.37, "r²SCAN": {"site_without_the_guest": {"neighbours": "3 N at a mean 1.98 Å", "Voronoi_volume_A3": 12.6}, "guest_off_that_site_A": 0.96, "guest_to_neighbours_A": {"Sc": [2.47, 2.88, 2.89], "Al": [2.48, 2.48, 3.04, 3.04], "N": [2.72, 2.82, 2.83]}, "guest_Voronoi_volume_A3": 15.5, "largest_move_of_the_host_A": 0.29, "guest_Bader_charge_e": -1.03, "segregation_energy_eV": -0.88}}, {"form": "in place of Al, 2.3 Å from the plane (the roomiest site)", "such_places_per_nm2": 10.37, "r²SCAN": {"site_without_the_guest": {"neighbours": "4 Sc at a mean 2.87 Å, 8 Al at a mean 2.92 Å and 3 N at a mean 3.93 Å", "Voronoi_volume_A3": 17.3}, "guest_off_that_site_A": 0.73, "guest_to_neighbours_A": {"Sc": [2.46, 2.93, 2.94], "Al": [2.49, 2.5, 3.0, 3.01], "N": [3.11, 3.33, 3.34]}, "guest_Voronoi_volume_A3": 18.0, "largest_move_of_the_host_A": 0.14, "segregation_energy_eV": -0.65}}], "lowest_form": {"segregation_energy_eV": {"r²SCAN": -0.88, "PBEsol": -0.55, "RPBE": -0.67}, "agreement": "The methods agree on the sign. In r²SCAN, PBEsol and RPBE the interface binds the guest. They span 0.33 eV, or 37% of the largest."}, "cohesion": {"method": "The cell is parted between its two materials by 13 Å of vacuum, with a dipole correction, and relaxed. The change in the work of separation is the guest's energy on the faces less that in its lowest form at the interface (Rice and Wang's measure), so a positive one strengthens it and a negative one embrittles it. This is ideal brittle parting, with no plasticity, and it matters only as far as the guest gathers there. r²SCAN relaxed 4 forms on the faces, all but one from the potential. The two materials stay joined at the cell's second interface.", "lab_check": "This sort missed its lab check, of the sign of a guest's effect on adhesion. With the guest in the lowest form that counted on either face, r²SCAN (in some cases r²SCAN+rVV10) had the right sign in 12 of 13 cases where it lowers a measured adhesion, and in 6 of 11 where it raises one (3 of 11 before we found values on oxides' faces unsound, and stopped counting them). With the guest kept on the wire's face those were 9 of 13 and 9 of 11. Most of the measurements are loose, and a bare face can be far more reactive than a real one.", "doubts": ["Some of these results are doubtful; see the notes after them."], "with_the_guest_on_the_face_of_the_wire": {"form": "1.7 Å beyond the outermost plane of the face of Al3Sc, with one Al site left empty 2.7 Å away", "r²SCAN": {"site_without_the_guest": {"neighbours": "6 Al at a mean 2.91 Å and 3 Sc at a mean 2.95 Å"}, "guest_off_that_site_A": 2.69, "guest_to_neighbours_A": {"Al": [2.34], "Sc": [2.47]}, "largest_move_of_the_host_A": 0.22, "guest_Bader_charge_e": -0.84, "change_in_work_function_eV": -0.09, "segregation_energy_eV": -3.37}, "change_in_work_of_separation_eV_per_guest": {"r²SCAN": -2.48, "PBEsol": -2.29, "RPBE": -2.37}}, "with_the_guest_on_the_face_of_the_other_material": {"form": "on an atom of Ti that has come out through the N layer of the face of TiN, with one Al site left empty on the other face", "r²SCAN": {"site_without_the_guest": {"neighbours": "6 Al at a mean 2.91 Å and 3 Sc at a mean 2.94 Å"}, "guest_to_neighbours_A": {"Ti": [2.2]}, "largest_move_of_the_host_A": 0.2, "guest_Bader_charge_e": -0.57, "change_in_work_function_eV": 1.99}}, "notes_on_the_results": {"doubts": ["Relaxed again without the guest, the host of the form on the TiN ends in another form, 0.33 eV below the clean parted cell in r²SCAN. The guest's energies there count from that host. If it takes that form only once the guest has gone, they're too high by as much.", "The clean Al3Sc parts more easily within itself, so this isn't where the joint would break, and its own atoms may also gain by staying on the other face."]}}, "structure": {"about": "The lowest form at the interface, relaxed in r²SCAN, in Å, from the guest outwards. The interface is normal to z.", "cell": [[8.669, 5.005, 0.0], [-8.669, 5.005, 0.0], [2.89, -1.668, 21.847]], "atoms": "Cl 0.00 0.00 0.00; Sc 1.64 -0.94 -1.60; Al -1.41 -0.99 -1.78; Al 0.15 1.73 -1.78; N -1.48 0.86 2.11; N 0.14 -1.79 2.18; N 1.62 0.78 2.18; Sc -1.30 -2.45 0.79; Sc 1.48 2.35 0.79; Al -2.87 0.00 1.01; Al -1.43 2.49 1.01; Al 1.51 -2.55 1.02; Al 2.97 -0.03 1.02; Al -2.72 1.57 -1.49; Ti 0.08 1.58 3.33; Ti -1.33 -0.86 3.33; Al 0.12 -3.40 -1.52; Al 3.01 1.61 -1.52; Ti 1.49 -0.86 3.37; N -2.82 -1.67 2.07; N 0.04 3.28 2.07; N 2.92 -1.68 2.08; Sc -1.36 0.79 -3.95; Al 0.12 -1.72 -3.94; Al 1.55 0.76 -3.95; Sc -4.22 -0.90 -1.51; Sc -1.33 4.11 -1.51; N 0.08 -0.04 4.61; Ti -2.85 1.64 3.42; Al 4.47 -0.90 -1.55; Ti 0.07 -3.41 3.41; Ti 2.99 1.64 3.41; N -4.29 0.77 2.09; N 1.53 -4.25 1.95; N 4.45 0.81 1.95; Al -4.23 -2.48 0.95; Sc 4.39 -2.53 0.74; Al -2.85 -1.72 -3.97; Al 0.07 3.33 -3.96; Al 3.00 -1.73 -3.95; N -2.80 -0.04 4.62; N -1.36 2.45 4.62; N -1.36 -2.54 4.60; N 1.52 2.45 4.60; N 1.52 -2.55 4.62; N 2.97 -0.04 4.62; Ti -4.25 -0.88 3.42; Ti -2.79 -3.36 3.38; Ti 1.52 4.10 3.38; Ti 2.97 -3.38 3.39; Ti 4.41 -0.88 3.39; Al -5.67 -0.10 0.95; Al -4.24 0.77 -3.90; Al -2.79 3.28 -3.90; Al -1.34 -4.20 -3.89; Al 2.97 3.27 -3.89; Sc 4.43 0.77 -3.88; Al 5.93 -0.04 0.95; Ti -1.36 0.79 5.85; Al -5.65 1.59 -1.55; Ti 0.08 -1.71 5.86; Ti 1.53 0.79 5.86; Al 5.87 1.59 -1.50; N -5.68 -1.71 2.06; Al 0.11 -0.06 -6.28; N 5.86 -1.67 2.09; Ti -2.81 -1.72 5.86; Ti 0.08 3.29 5.86; N -4.24 -2.55 4.63; Ti 2.97 -1.71 5.86; N 4.39 -2.54 4.62; Al -1.35 2.46 -6.28; Al -2.80 -0.06 -6.28; Sc -1.35 -2.56 -6.29; Sc 1.54 2.45 -6.29; Al 1.55 -2.56 -6.28; Al 2.99 -0.06 -6.28; N -1.36 -0.87 7.10; N 0.08 1.62 7.10; Ti -4.26 0.79 5.87; Al -7.11 -0.87 -1.49; N 1.52 -0.88 7.12; N -5.71 -0.05 4.62; Ti 1.52 -4.23 5.87; Ti 4.43 0.80 5.87; N 5.86 -0.04 4.62; N 7.32 0.77 2.06; N -2.80 1.62 7.10; N 0.09 -3.39 7.10; N 2.98 1.62 7.10; Sc -4.23 2.44 -6.28; Al 4.42 2.44 -6.27; Ti 7.31 -0.89 3.42; Sc -7.12 0.79 -3.88; Ti 0.09 -0.05 8.34; N -4.25 -0.88 7.12; Ti -5.69 -1.71 5.86; N 2.96 -3.39 7.11; N 4.41 -0.87 7.11; Al -5.68 -0.06 -6.25; Ti 5.85 -1.71 5.87; Al 5.88 -0.06 -6.25; Al 8.70 -0.10 0.95; Al 0.10 1.63 -8.63; Al -1.36 -0.90 -8.63; Ti 1.53 2.45 8.30; Ti -1.36 -2.55 8.30; Ti -2.81 -0.05 8.34; Ti -1.36 2.46 8.34; Sc 1.53 -0.88 -8.64; Ti 2.97 -0.05 8.34; Ti 1.53 -2.54 8.34; Al -2.81 1.63 -8.63; Al 0.08 -3.38 -8.63; Al 2.96 1.63 -8.63; N 5.86 1.62 7.11; Ti 7.31 0.78 5.86; Sc -1.35 4.12 -8.64; Sc -4.25 -0.89 -8.64; Al -2.79 -3.38 -8.63; Al 1.54 4.11 -8.63; Ti -4.25 -2.54 8.34; Al 4.43 -0.90 -8.62; Ti 4.42 -2.55 8.30; N 0.05 -1.73 9.64; N 1.53 0.82 9.64; N -1.36 0.79 9.78; N 8.76 -0.06 4.63; Ti -5.69 -0.05 8.34; N -7.14 -0.88 7.11; N -2.78 -1.73 9.64; N 0.11 3.27 9.64; Ti 5.87 -0.05 8.34; N 7.31 -0.88 7.12; N 3.00 -1.73 9.64; Al -5.68 1.62 -8.62; N -4.25 0.82 9.64; N 2.94 3.27 9.64; N -1.36 -4.18 9.64; Al -8.57 -0.04 -6.27; N 1.53 -4.22 9.78; N 4.42 0.79 9.78; Al 0.13 1.65 10.77; Al -1.36 -0.93 10.77; Sc -1.36 0.79 -10.89; Al -2.85 1.65 10.77; Al 2.93 1.65 10.77; Al 0.04 -3.36 10.77; N 5.83 -1.73 9.64; Al 1.53 4.07 10.77; Al -2.76 -3.36 10.77; Al 3.02 -3.36 10.77; Al 4.42 -0.93 10.77; Sc 4.42 0.79 -10.89; Ti 8.75 -0.05 8.34; Sc -7.14 0.79 -10.89"}, "run_times": ["relaxations with the learned potential PET-MAD, which propose the guest's sites, 3 runs (108 to 156 atoms): 177 to 183 s each on 16 vCPUs (AMD EPYC, Intel Xeon).", "r²SCAN relaxation, 13 runs (108 to 156 atoms): 79 to 1,323 s each on 8 vCPUs (AMD EPYC, AMD EPYC 9755, Intel Xeon).", "r²SCAN single point, with a search for lower electronic states, in the DFT code, 2 runs (108 atoms): 346 to 355 s each on 8 vCPUs (AMD EPYC, Intel Xeon).", "PBEsol stresses of the perfect crystal, for its lattice, in the DFT code (4 atoms): 5 s on 16 vCPUs (AMD EPYC).", "PBEsol single point, with a search for lower electronic states, in the DFT code, 2 runs (108 atoms): 118 to 137 s each on 8 vCPUs (AMD EPYC, Intel Xeon).", "RPBE stresses of the perfect crystal, for its lattice, in the DFT code (4 atoms): 5 s on 16 vCPUs (AMD EPYC).", "RPBE single point, with a search for lower electronic states, in the DFT code, 2 runs (108 atoms): 133 to 166 s each on 8 vCPUs (AMD EPYC, Intel Xeon).", "r²SCAN single point, with a search for lower electronic states, in the DFT code, 8 runs (156 atoms): 594 to 1,853 s each on 16 vCPUs (AMD EPYC, AMD EPYC 9755, Intel Xeon).", "PBEsol single point, with a search for lower electronic states, in the DFT code (156 atoms): 292 s on 16 vCPUs (AMD EPYC).", "PBEsol single point, with a search for lower electronic states, in the DFT code, 2 runs (156 atoms): 19 to 27 s each on one H200.", "RPBE single point, with a search for lower electronic states, in the DFT code (156 atoms): 232 s on 16 vCPUs (Intel Xeon).", "RPBE single point, with a search for lower electronic states, in the DFT code, 2 runs (156 atoms): 25 to 43 s each on one H200.", "PBEsol single point, with a search for lower electronic states, in the DFT code, 4 runs (156 atoms): 27 to 36 s each on one H100.", "RPBE single point, with a search for lower electronic states, in the DFT code, 4 runs (156 atoms): 25 to 27 s each on one H100."]}